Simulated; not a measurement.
{"film": "amorphous In–Ga–Zn oxide (In:Ga:Zn = 1:3:2)", "defect": "an oxygen vacancy", "method": "Plane-wave PAW DFT in VASP 6.6.1, with the potentials In_d, Ga_d_GW, Zn, O and H, at 450 eV, in a periodic amorphous cell of about 72 metal atoms, made self-consistent at the one k-point (¼, ¼, ¼). Each run begins with a rough one in PBEsol, which in a charged cell gives a BRMIX warning, as it starts from neutral atoms. Every run is a single point at a structure that r²SCAN relaxed in our DFT code, in a cell that a learned potential had quenched. A defect's structure is a minimum from a search about one site. It needn't be the lowest there, nor its charge the stable one. The cell has one defect for about 100 O, and a uniform background cancels any charge. Its O are matched to the perfect film's by the least movement, which also names any vacant site, and a distance from the defect is from the nearest of that site and its H. The O K edge is the absorption of X-rays by one O's 1s electron, in the dipole approximation, as the mean of three polarisations. The cell is made self-consistent, without spin, with a whole 1s electron or half of one taken from that O and from the cell, in the meta-GGA r²SCAN or LAK. With that density held, the empty levels are found at four special k-points. A line's energy is its level, plus the cost in total energy of the whole hole in the same functional, plus one constant for each method, which puts crystalline ZnO's highest peak at 537.6 eV, the median of seven published spectra, which span 1.1 eV. Lines are Gaussians, 1 eV wide at half height, and there are no vibrations or excitations of a second electron. Everything is for 528 to 548 eV. The edge is where the cross-section first reaches 0.25 Mb, the mean energy is weighted by it, and a peak is a maximum that stands out by 3% of the highest. An initial-state shift is the depth of r²SCAN's 1s level with no hole, less the mean in the perfect cell. For that, the levels of the half of the atoms that lie furthest from the defect are aligned with the perfect cell's. The O is the hydroxyl's, or at a vacancy the one within 4 Å whose level the vacancy changes most, up or down. It's compared with the O at the same site of the perfect film. A film's spectrum would be the mean over all its O. In, Ga and Zn count as bonded to O within 2.65, 2.35 and 2.5 Å, and to H within 2.45, 2.2 and 2.25, and H to O within 1.3.", "film's_making": "The film is modelled by 8 cubic, periodic and stoichiometric cells of 168 atoms, with no surface and no hydrogen of their own. A learned potential cooled each from a melt, at 10 K/ps from 1,900 to 700 K, at no pressure. r²SCAN relaxed the cells to zero pressure, though a cube keeps a shear stress of about 1 GPa, and aged them: it put a vacancy (neutral, and +2) or a proton at each O, or a hydride beside each metal atom, relaxed, undid that and relaxed again, and kept any form that was over 0.04 eV lower with no O–O or metal–metal bond. A wider search can still find lower ones. A sputtered or ALD film isn't made so, and its structure may differ.", "known_errors": "At three sites in r²SCAN with a whole hole, a 3×3×3 mesh in place of the four k-points changed the cross-section by 1% on average, and moved the edge and peaks by at most 0.1 eV, though a faint peak can come or go. No larger cell was tried, and no second code has repeated a spectrum.", "lab_check": "Six measured peaks of crystalline β-Ga₂O₃, In₂O₃ and Mg(OH)₂ were compared with our nearest ones. On the scale that we had fixed beforehand, from the highest peaks of ZnO and MgO, r²SCAN's with a whole hole were 1.0 eV off on average, or 30% of the peaks' spacing, which misses our bar of 15%. That matched different peaks of MgO, so after seeing the spectra we set the scale here on ZnO alone. On it the miss is 0.5 eV (15%) with a whole hole in either functional, which is no fresh test. Half a hole does as well on the oxides, but gives no separate first peak in the hydroxide. The heights weren't checked, and we found no measured spectrum of a film like these or of a defect.", "series": "O K edges: oxygen vacancies in amorphous In–Ga–Zn oxide (In:Ga:Zn = 1:3:2)", "cell": {"name": "cell 8, site 146", "atoms_with_no_defect": "In12 Ga36 Zn24 O96", "side_Å": 12.84, "film's_density_g/cm³": 5.48}, "charge": "0", "metals_about_the_vacant_site_in_the_perfect_film": "In2GaZn", "atoms_within_4_Å_of_the_defect_or_described_below,_by_their_numbers_in_this_cell,_xyz_in_Å": "the vacant site: 0.00 0.00 0.00; In 11: -1.69 0.30 0.61; Zn 48: -0.73 -1.34 -1.15; In 9: 1.73 -0.35 1.53; O 109: 0.25 1.77 -2.04; O 131: -1.24 -0.44 2.51; O 81: 2.80 0.52 -0.01; O 110: -1.55 2.47 0.29; O 130: 1.21 1.44 2.35; O 111: 1.67 -2.39 0.91; O 102: -0.79 -0.66 -2.97; Zn 54: 2.74 -0.36 -1.58; Ga 15: -0.20 3.12 -0.84; Ga 38: -1.35 1.06 -2.81; O 156: -0.05 -3.18 -1.31; O 86: -2.86 0.87 -1.78; O 89: -2.72 -2.00 -1.25; Ga 27: 0.33 -3.60 0.46; Zn 61: -0.50 -2.28 2.99; O 87: -1.23 -3.34 1.37; O 136: 2.03 -1.54 -2.86; O 97: -3.73 0.64 1.14", "about_this_form": ["The film doesn't go back once this defect is undone, so its changes include a lasting rearrangement."], "O": "atom 136", "is": "the most changed O within 4 Å", "neighbours_(and_how_many_O_each_metal_has)": "Ga at 1.87 Å (4 O), Zn at 1.88 Å (3 O), In at 2.07 Å (5 O)", "from_the_defect_Å": 3.83, "in_the_perfect_film": "Ga at 1.91 Å (4 O), Zn at 1.97 Å (3 O), Zn at 2.15 Å (4 O), In at 2.16 Å (5 O)", "moved_from_there_Å": 0.29, "initial-state_shift_in_r²SCAN_eV": -0.32, "of_which_the_change_from_the_perfect_film_eV": -0.63, "absorption_in_the_perfect_film": {"cross-section_in_Mb_at_every_0.5_eV_from_528_eV": {"r²SCAN, whole hole": "0.00 0.00 0.00 0.00 0.00 0.00 0.01 0.04 0.12 0.32 0.70 1.03 1.10 1.02 0.95 0.89 0.84 0.79 0.76 0.79 0.77 0.76 0.77 0.74 0.62 0.52 0.47 0.41 0.34 0.30 0.29 0.31 0.33 0.32 0.32 0.34 0.37 0.38 0.38 0.39 0.43", "r²SCAN, half a hole": "0.00 0.00 0.00 0.00 0.00 0.00 0.02 0.07 0.17 0.34 0.56 0.80 0.94 0.98 0.99 1.04 1.06 0.95 0.93 0.95 0.92 0.94 0.96 0.92 0.82 0.77 0.67 0.54 0.44 0.38 0.38 0.41 0.40 0.38 0.39 0.41 0.42 0.42 0.42 0.46 0.48", "LAK, whole hole": "0.00 0.00 0.00 0.00 0.00 0.00 0.01 0.05 0.15 0.39 0.76 1.00 1.03 0.98 0.95 0.86 0.78 0.75 0.75 0.75 0.71 0.74 0.76 0.69 0.57 0.50 0.45 0.38 0.32 0.29 0.28 0.31 0.32 0.32 0.32 0.35 0.38 0.39 0.38 0.39 0.41"}, "peaks_in_eV_(and_Mb)": {"r²SCAN, whole hole": "533.9 (1.11)", "r²SCAN, half a hole": "535.8 (1.07), 539.0 (0.96)", "LAK, whole hole": "533.8 (1.04), 538.8 (0.76)"}, "edge_eV": {"r²SCAN, whole hole": 532.36, "r²SCAN, half a hole": 532.26, "LAK, whole hole": 532.25}, "mean_energy_eV": {"r²SCAN, whole hole": 538.54, "r²SCAN, half a hole": 538.86, "LAK, whole hole": 538.51}}, "absorption_with_the_defect": {"cross-section_in_Mb_at_every_0.5_eV_from_528_eV": {"r²SCAN, whole hole": "0.00 0.00 0.00 0.00 0.00 0.01 0.04 0.13 0.27 0.46 0.79 1.03 0.96 0.81 0.73 0.67 0.65 0.65 0.70 0.74 0.72 0.68 0.67 0.70 0.63 0.53 0.48 0.47 0.48 0.45 0.37 0.35 0.39 0.42 0.40 0.40 0.43 0.45 0.47 0.47 0.45", "r²SCAN, half a hole": "0.00 0.00 0.00 0.00 0.00 0.02 0.08 0.16 0.25 0.41 0.69 0.94 0.95 0.83 0.76 0.78 0.74 0.73 0.79 0.87 0.86 0.83 0.87 0.86 0.76 0.66 0.62 0.63 0.62 0.52 0.44 0.46 0.48 0.47 0.45 0.46 0.49 0.52 0.54 0.54 0.51", "LAK, whole hole": "0.00 0.00 0.00 0.00 0.00 0.01 0.06 0.17 0.31 0.52 0.82 0.99 0.91 0.78 0.68 0.62 0.61 0.64 0.69 0.70 0.69 0.66 0.66 0.66 0.61 0.52 0.47 0.45 0.46 0.42 0.36 0.34 0.39 0.41 0.40 0.41 0.44 0.46 0.46 0.45 0.43"}, "peaks_in_eV_(and_Mb)": {"r²SCAN, whole hole": "533.6 (1.04), 537.6 (0.74)", "r²SCAN, half a hole": "533.7 (0.97), 537.7 (0.88), 539.2 (0.87), 544.0 (0.48), 547.2 (0.55)", "LAK, whole hole": "533.5 (0.99), 537.5 (0.70), 546.9 (0.46)"}, "edge_eV": {"r²SCAN, whole hole": 531.94, "r²SCAN, half a hole": 531.99, "LAK, whole hole": 531.8}, "mean_energy_eV": {"r²SCAN, whole hole": 538.9, "r²SCAN, half a hole": 539.17, "LAK, whole hole": 538.86}}, "change_from_the_perfect_film_eV": {"edge": {"r²SCAN, whole hole": -0.42, "r²SCAN, half a hole": -0.28, "LAK, whole hole": -0.45}, "mean energy": {"r²SCAN, whole hole": 0.36, "r²SCAN, half a hole": 0.31, "LAK, whole hole": 0.35}}, "run_times": ["r²SCAN ground state, with core levels and field gradients, in VASP, 2 runs (167 to 168 atoms): 692 to 898 s each on 16 vCPUs (AMD EPYC, Intel Xeon).", "r²SCAN single point with a core hole, and its absorption at that density, in VASP, 2 runs (167 to 168 atoms): 2,111 to 3,550 s each on 16 vCPUs (AMD EPYC).", "r²SCAN single point with half a core hole, and its absorption at that density, in VASP, 2 runs (167 to 168 atoms): 1,943 to 2,272 s each on 16 vCPUs (AMD EPYC).", "LAK single point with a core hole, and its absorption at that density, in VASP, 2 runs (167 to 168 atoms): 1,590 to 2,659 s each on 16 vCPUs (Intel Xeon).", "LAK ground state, with core levels and field gradients, in VASP, 2 runs (167 to 168 atoms): 727 to 832 s each on 16 vCPUs (Intel Xeon)."]}